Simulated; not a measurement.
{"formula": "Y3Co2Si4", "space_group": "C2/m", "property": "electric field gradients and quadrupole couplings", "method": {"name": "r²SCAN", "program": "dft", "known_error": "In our tests on 74 crystals, none a known magnet or with a U, 83 quadrupole couplings lay typically 10% from the measured ones, but small ones can be far off, and in four salts with nearly degenerate d orbitals Fe's Mössbauer splittings were mostly 1.6 to 3 times too large."}, "notes": ["The gradients are for atoms at rest. Vzz is the tensor's principal value of largest size. A coupling is the size of eQVzz/h, for the isotope's tabulated quadrupole moment Q (Stone, IAEA, INDC(NDS)-0833, 2021). A site's number counts its element's sites in the structure's order.", "The gradients are those of the magnetic state, whose order, uneven filling of the orbitals or slight distortion can give a site a gradient or an asymmetry that the structure's symmetry forbids. Where it makes a site's atoms differ, the largest is given. An NQR line leaves out the hyperfine field of that order, which would split it.", "The remaining notes are on the crystal's structure and ground state.", "r²SCAN puts the magnetic metals Cr, Fe and Co too low in energy beside many of their compounds, so one that has been made can seem unstable, most of all where that element is among its competing phases.", "r²SCAN can give a metal moments that are too large, or that the real one lacks, and can choose the wrong order."], "caution": "Some of these results are doubtful; see the notes after them.", "structure": {"cell": {"a": 10.535, "b": 4.028, "c": 7.853, "beta": 107.06}, "sites": [["Y", "2a", 0, 0, 0], ["Y", "4i", 0.3828, 0, 0.308], ["Co", "4i", 0.3079, 0, 0.6352], ["Si", "4i", 0.1072, 0, 0.4043], ["Si", "4i", 0.2813, 0, 0.9209]], "relaxed_in": "r²SCAN", "starting_structure": "a calculated one from the Alexandria database"}, "values": {"sites": {"Y1": {"Vzz_1e21_V_per_m2": -1.81, "asymmetry": 0.83}, "Y2": {"Vzz_1e21_V_per_m2": -2.53, "asymmetry": 0.65}, "Co": {"Vzz_1e21_V_per_m2": 5.38, "asymmetry": 0.81, "Vzz_axis": "at 86° to its shortest bond (to Si)", "isotope": "59Co", "quadrupole_coupling_size_MHz": 54.6, "highest_NQR_line_MHz": 10.9}, "Si1": {"Vzz_1e21_V_per_m2": 3.96, "asymmetry": 0.99}, "Si2": {"Vzz_1e21_V_per_m2": -4.02, "asymmetry": 0.51}}}, "ground_state": {"method": "r²SCAN", "program": "dft", "energy_above_hull_meV_per_atom": 76, "magnetic_order": "antiferromagnetic"}, "notes_on_the_results": {"notes": ["By Löwdin's projections, Co's d orbitals hold 7.96 electrons, and dxy + dx²−y² − (dxz + dyz)/2 − dz² is +0.12, with z along the axis of Vzz. These counts move charge from anions to cations, so they compare only between sites with like neighbours, and to about 0.03 electron. A positive imbalance makes Vzz more positive, but uneven p orbitals, which aren't counted, often outweigh it.", "At Y1, Y2, Si1 and Si2, a coarser mesh of k-points may change the gradient by up to a quarter, or by 0.04 × 10²¹ V/m² where it is small.", "Where the asymmetry is near 1, Vzz's sign and axis say little."]}, "run_times": {"this_property": ["r²SCAN single point with electric field gradients, 2 runs (18 atoms, spin-polarised): 55 s (315 k-points) and 1.8 min (616 k-points) on 16 vCPUs (AMD EPYC).", "r²SCAN single point (18 atoms, 288 k-points, spin-polarised): 2.2 min on 16 vCPUs (AMD EPYC).", "Together these used 79 vCPU-minutes."]}}